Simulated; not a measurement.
{"material": "A free film of polar orthorhombic (Pca2₁) ZrO2 with (111) faces, 5 layers of cations thick, at its crystal's own lattice, with 2 × (F⁻ added on the polarisation's positive face and O replaced by F on its negative one) in the cell", "series": ["A free film of polar orthorhombic (Pca2₁) ZrO2 with (111) faces, 5 layers of cations thick, at its crystal's own lattice. What changes is what cancels the polarisation's bound charge.", "A free film of polar orthorhombic (Pca2₁) ZrO2 with (111) faces, 5 layers of cations thick, at its crystal's own lattice, with n × (F⁻ added on the polarisation's positive face and O replaced by F on its negative one) in the cell. What changes is the number n.", "A free film of a compound in the phase polar orthorhombic (Pca2₁) with (111) faces, 5 layers of cations thick, at its crystal's own lattice, with 2 × (F⁻ added on the polarisation's positive face and O replaced by F on its negative one) in the cell. What changes is the compound."], "method": "Plane-wave PAW DFT in VASP 6.6.1, with static nuclei and a 600 eV cutoff, on a neutral periodic film of Zr20O38F4 with 14 Å of vacuum and a dipole correction. It was cut from the crystal's r²SCAN+rVV10 structure (indexed on a cell of 5.273, 5.062 and 5.085 Å at 90.0°, 90.0° and 90.0°), with a face of 7.175 × 7.310 Å at 60.8°. Energies are on a 1×2 k-mesh that is shifted off Γ. Levels are on a 2×2 one with Γ, which can miss a band's edge, and so are HSE06's energies, as differences from r²SCAN+rVV10's. One-shot HSE06 is HSE06's energy and levels on r²SCAN+rVV10's orbitals, without self-consistency. There is no vibrational energy, substrate or electrode. The learned potential PET-MAD, with an electrostatic term of ours, relaxed 905 arrangements of a face on 1 cut of the crystal, with the inside held, and then 37 whole films. It also relaxed 2 starts made from the forms that like films take at another thickness or strain, in a smaller cell or in a like compound. With steps from PET-MAD, r²SCAN+rVV10 relaxed 6 structures, and this is the lowest. The others ended +0.00, +0.48, +0.48, +0.53 and +0.55 eV from it. No larger cell was searched, and no other phase unless this film or a like one fell into it. Every atom was free, with no symmetry. The other functionals' values are single points on that structure and on its crystal's. By our own marks, a film keeps its phase if at most a twentieth of its middle layers' bonds break, as few are new, and as vectors they lie within 0.35 Å of the crystal's on average. A bond that moves by over 1.2 Å counts as broken. Though it passes these marks, we count 1 of its relaxed structures as having left the phase, since the symmetry, within 0.2 Å and apart from any hydrogen, forbids a polarisation along the crystal's. Though they pass these marks, we count 4 of its relaxed structures as having left the phase, since the middle's polar shift is within 0.1 Å of that in a lower one with such a symmetry.", "known_errors": ["We have no measured energy for this sort of ending.", "The crystals' ionisation energies in HSE06, one-shot or self-consistent, against 9 from photoemission on oxides and GaN: 7% off on average (our mark is 10%), and 3 are too large in size; the changes between them are 71% off (mark 50%), and 24 of 27 go the right way. This missed our marks.", "A search with twice the effort, from another seed, found a lower form, by over 0.02 J/m², in 3 of 34 films with an ending or moved ions that keep their phase. The largest gain was 0.09 J/m², or 8% of their mean surface energy.", "The records give the forms so found, but a film with no such start may have missed as much.", "In PBEsol, Quantum ESPRESSO's energies for each area differ from VASP's by 1.1% on average, in 82 of our bare films.", "On average over the 319 of our bare ZrO2 films that had both, one-shot HSE06 differs from self-consistent HSE06 by 0.2% in the energy for each area, +0.05 eV (+0.6%) in the ionisation energy and +0.12 eV (+2.4%) in the gap."], "doubts": ["Some of these results are doubtful; see the notes after them."], "thickness_at_the_crystal's_density_nm": 1.48, "r²SCAN+rVV10_phase": "Of the 53 bonds that its middle has as cut, it has broken 2, and it has made 1 new. As vectors they lie 0.35 Å from the crystal's. The coordination there is 6.8. That passes our marks, but it has left its polar phase: within 0.2 Å, with all its cations alike and apart from any hydrogen, it has the symmetry P-1, which forbids a polarisation along the crystal's. Of the compound's crystals that we calculated, each turned and strained to fit, the nearest to its middle is monoclinic (P2₁/c), with the atoms a root-mean-square 0.28 Å off, and the next is polar orthorhombic (Pca2₁), at 0.37 Å. That is no close fit.", "energies": {"about": "The film's energy over that of its crystal and the gases, for the area of its two faces, so it's their mean. The cell takes up 4 HF and gives off 2 H2O, as free molecules at 0 K.", "excess_energy_J_per_m2": {"r²SCAN+rVV10": 0.498, "r²SCAN": 0.323, "PBEsol": 0.343, "LDA": 0.44, "one-shot HSE06": 0.344, "spread_as_percent_of_the_main_value": 35}, "the_compound's_usual_phase": "monoclinic (P2₁/c)", "the_film's_energy_over_that_phase's_crystal_and_the_gases_meV_per_cation": {"r²SCAN+rVV10": 177.1, "r²SCAN": 142.3, "PBEsol": 150.2, "LDA": 165.7, "one-shot HSE06": 160.6}, "its_own_crystal's_part_of_that_meV_per_cation": {"r²SCAN+rVV10": 34.8, "r²SCAN": 50.0, "PBEsol": 52.3, "LDA": 40.1, "one-shot HSE06": 62.4}, "energy_of_the_change_from_the_bare_film_eV": {"for": "each pair of charges", "r²SCAN+rVV10": -3.115, "r²SCAN": -2.928, "PBEsol": -2.708, "LDA": -3.125, "one-shot HSE06": -2.574, "methods_agree_on_the_sign": "yes"}}, "r²SCAN+rVV10_stress": {"about": "The film's stress beyond its crystal's, as the mean of its two faces. It's positive where a face would shrink, and x is along the cell's first axis.", "excess_stress_N_per_m": {"xx": 3.26, "yy": 2.97, "xy": -0.95}}, "r²SCAN+rVV10_polarisation": {"the_crystal's_bound_charge_by_formal_charges": "0.91 e on each face of the cell (32 μC/cm²), positive on the bottom", "opposite_charge_of_the_moved_ions_e": 2}, "levels_eV": {"the_top's_vacuum_over_the_bottom's": {"r²SCAN+rVV10": -0.01, "r²SCAN": -0.01, "PBEsol": -0.01, "LDA": -0.01}, "about_the_edges": "Against the vacuum beside each face. The film's own edges are its last filled and first empty levels, wherever in the film they lie.", "the_film's_own_edges": {"r²SCAN+rVV10": {"top": {"ionisation_energy": 6.64, "electron_affinity": 2.4}, "bottom": {"ionisation_energy": 6.66, "electron_affinity": 2.41}, "gap": 4.25}, "one-shot HSE06": {"top": {"ionisation_energy": 7.35, "electron_affinity": 1.93}, "bottom": {"ionisation_energy": 7.36, "electron_affinity": 1.94}, "gap": 5.42}}}, "r²SCAN+rVV10_structure": {"about": "Coordinations are Hoppe's effective ones, with their weighted bond lengths. An anion's charge is Bader's, with its hydrogens'. A face's anions are those down to 1.2 Å under its outer layer of cations.", "space_group_within_0.05_A": "P-1", "its_cut_leaves_two_like_faces": false, "the_crystal": {"coordination": 6.8, "bond_A": 2.148, "bader_charge_e": 2.68, "anions": ["4 O on 3 cations at 2.12 Å, -1.33 e", "4 O on 4 cations at 2.19 Å, -1.35 e"]}, "layers_of_cations_from_the_top": {"coordination": [6.0, 6.7, 6.8, 6.7, 6.0], "bond_A": [2.118, 2.154, 2.158, 2.155, 2.118], "bader_charge_e": [2.67, 2.68, 2.68, 2.68, 2.67]}, "spacings_between_them_A": [2.944, 2.892, 2.891, 2.943], "their_changes_from_the_crystal's_percent": [-0.8, -2.5, -2.5, -0.8], "each_face's_anions_and_any_foreign_ones_inside": {"top": ["2 F on 2 cations at 2.17 Å, -0.79 e", "4 O on 3 cations at 2.16 Å, -1.33 e", "2 O on 4 cations at 2.19 Å, -1.34 e"], "bottom": ["2 F on 2 cations at 2.17 Å, -0.79 e", "4 O on 3 cations at 2.16 Å, -1.33 e", "2 O on 4 cations at 2.19 Å, -1.34 e"]}, "cell_A": [[7.175, 0.0, 0.0], [3.572, 6.378, 0.0], [0.0, 0.0, 28.2]], "fractional_positions": {"F": "0.2699 0.2365 0.7521; 0.7465 0.9582 0.7446; 0.3977 0.7781 0.2554; 0.8743 0.4999 0.2479", "O": "0.3265 0.8451 0.7349; 0.8200 0.3063 0.7318; 0.1530 0.6241 0.7213; 0.6915 0.6704 0.6924; 0.5103 0.2538 0.6787; 0.1542 0.1492 0.6753; 0.9323 0.9252 0.6513; 0.4023 0.6478 0.6408; 0.0157 0.5183 0.6355; 0.4954 0.9708 0.6280; 0.8055 0.3242 0.6196; 0.3491 0.3582 0.5845; 0.8126 0.8347 0.5725; 0.1414 0.9530 0.5724; 0.5563 0.6215 0.5478; 0.9953 0.3972 0.5457; 0.6804 0.2065 0.5331; 0.3982 0.0517 0.5284; 0.1482 0.6702 0.5216; 0.9963 0.0655 0.4785; 0.7479 0.6830 0.4713; 0.4638 0.5295 0.4669; 0.1510 0.3374 0.4539; 0.5890 0.1143 0.4521; 0.0037 0.7827 0.4276; 0.3318 0.9013 0.4275; 0.7952 0.3776 0.4156; 0.3392 0.4118 0.3802; 0.6488 0.7655 0.3720; 0.1282 0.2181 0.3644; 0.7422 0.0881 0.3592; 0.2121 0.8111 0.3487; 0.9899 0.5872 0.3247; 0.6342 0.4824 0.3213; 0.4526 0.0659 0.3076; 0.9912 0.1122 0.2786; 0.3242 0.4301 0.2682; 0.8176 0.8913 0.2651", "Zr": "0.0102 0.9821 0.7137; 0.0087 0.4490 0.7060; 0.4877 0.5246 0.7057; 0.4783 0.9961 0.7022; 0.6903 0.6446 0.6074; 0.6688 0.1436 0.6061; 0.1644 0.1957 0.5988; 0.1459 0.6855 0.5978; 0.3472 0.3420 0.5050; 0.3216 0.8395 0.5022; 0.8226 0.8963 0.4977; 0.7971 0.3936 0.4949; 0.9983 0.0505 0.4021; 0.9798 0.5405 0.4012; 0.4755 0.5925 0.3939; 0.4536 0.0919 0.3926; 0.6659 0.7404 0.2978; 0.6563 0.2117 0.2943; 0.1354 0.2874 0.2940; 0.1339 0.7544 0.2863"}}, "notes_on_the_results": {"doubts": ["This film has left the phase that it was cut from, so its values are those of what it became, and its energy for each area isn't that phase's surface energy. "]}, "run_times": ["a crystal's r²SCAN+rVV10 relaxation in VASP, with steps from PET-MAD, 10 runs (12 to 24 atoms): 274 to 1,537 s each on 16 vCPUs (AMD EPYC, Intel Xeon).", "a search of the faces with the learned potential PET-MAD, 5 runs (60 to 62 atoms): 270 to 628 s each on 16 vCPUs (AMD EPYC, Intel Xeon).", "a film's r²SCAN+rVV10 relaxation in VASP, with steps from PET-MAD, 9 runs (60 to 62 atoms): 608 to 2,165 s each on 16 vCPUs (AMD EPYC, Intel Xeon).", "relaxations with the learned potential PET-MAD, 3 runs (60 to 62 atoms): 37 to 103 s each on 8 vCPUs (Intel Xeon).", "a film's single points in VASP, in r²SCAN+rVV10, r²SCAN, PBEsol and the LDA, with Bader's charges by critic2, 2 runs (60 to 62 atoms): 1,563 to 2,123 s each on 16 vCPUs (AMD EPYC).", "a film's one-shot HSE06 single point in VASP, after one in r²SCAN+rVV10, 2 runs (60 to 62 atoms): 1,203 to 1,358 s each on 16 vCPUs (AMD EPYC, Intel Xeon).", "a crystal's single points in VASP, in r²SCAN+rVV10, r²SCAN, PBEsol and the LDA, with Bader's charges by critic2 (12 atoms): 209 s on 8 vCPUs (Intel Xeon).", "a crystal's one-shot HSE06 single point in VASP, after one in r²SCAN+rVV10, 3 runs (12 atoms): 171 to 297 s each on 8 vCPUs (AMD EPYC).", "a crystal's single points in VASP, in r²SCAN+rVV10, r²SCAN, PBEsol and the LDA, with Bader's charges by critic2, 2 runs (12 atoms): 179 to 240 s each on 16 vCPUs (AMD EPYC).", "a crystal's r²SCAN+rVV10 relaxation in VASP, with steps from PET-MAD, 2 runs (12 atoms): 330 to 446 s each on 8 vCPUs (Intel Xeon).", "a molecule's r²SCAN+rVV10 relaxation in VASP, and its single points in the other functionals, 2 runs (2 to 3 atoms): 457 to 496 s each on 16 vCPUs (AMD EPYC)."]}